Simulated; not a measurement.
{"formula": "Ba8V7O22", "space_group": "C2/m", "property": "Bader charges", "method": {"name": "r²SCAN+U (U = 1 eV on V), with Bader's analysis of the density", "program": "our DFT code", "known_error": "In our tests on over 100 crystals, our DFT code's and VASP's mean charges of an element differed by 0.01 e in the median, and by about 0.3 e at most, in perchlorates, where our DFT code's match a calculation with all the electrons."}, "notes": ["Sites are numbered by element in the order of the structure's list, and are given only where an element's atoms differ by 0.05 e or more.", "A Bader charge is not an oxidation state: in a salt it's usually smaller, and in an alloy it also counts how the atoms share the space.", "Our own script averages the atoms' charges, and gives any maximum of the density on a bond between two like atoms of a non-metal or metalloid to those atoms.", "The remaining notes are on the crystal's structure and ground state.", "In our tests on oxides, the gap in r²SCAN with a U missed measured ones by 0.5 eV on average, and was about as often too wide as too narrow.", "r²SCAN+U can choose the wrong magnetic order, or give one to a crystal that really has none.", "With a U, an order of the d orbitals can distort a crystal far more than it really does."], "caution": "The crystal's structure or ground state is in some doubt; see the notes after the results.", "values": {"mean_charges_e": {"Ba": 1.61, "V": 2.07, "O": -1.25}, "charges_of_unlike_sites_e": {"V1": 2.08, "V2": 1.89, "V3": 2.08, "V4": 2.24, "O1": -1.28, "O2": -1.31, "O3": -1.19, "O4": -1.18, "O5": -1.14, "O6": -1.32, "O7": -1.18, "O8": -1.29}, "mean_basin_volumes_Å3": {"Ba": 22.8, "V": 7.7, "O": 14.5}}, "structure": {"cell": {"a": 10.033, "b": 5.775, "c": 19.442, "beta": 100.34}, "sites": [["Ba", "4i", 0.1198, 0, 0.3157], ["Ba", "4i", 0.1808, 0, 0.5435], ["Ba", "4i", 0.3171, 0, 0.9526], ["Ba", "4i", 0.3911, 0, 0.1674], ["V", "2a", 0, 0, 0], ["V", "4i", 0.046, 0, 0.1339], ["V", "4i", 0.2549, 0, 0.7679], ["V", "4i", 0.4626, 0, 0.3963], ["O", "4i", 0.0991, 0, 0.7997], ["O", "4i", 0.1714, 0, 0.0615], ["O", "4i", 0.2559, 0, 0.68], ["O", "4i", 0.3174, 0, 0.4317], ["O", "4i", 0.4114, 0, 0.3083], ["O", "8j", 0.0532, 0.2258, 0.934], ["O", "8j", 0.0545, 0.2561, 0.4241], ["O", "8j", 0.1495, 0.2509, 0.1921]], "relaxed_in": "r²SCAN+U (U = 1 eV on V)", "starting_structure": "a measured one from the Crystallography Open Database"}, "ground_state": {"method": "r²SCAN+U", "program": "our DFT code", "energy_above_hull_meV_per_atom": 0, "magnetic_order": "ferromagnetic", "kind_of_order_is_decided_in_this_method": false}, "notes_on_the_results": {"notes": ["The remaining notes are on the crystal's structure and ground state.", "The crystal's relaxation began in space group R-3m with 37 atoms in the primitive cell, and didn't keep that symmetry.", "The lowest calculated mixture of competing phases rests on the fitted energy of V, with which that metal's compounds are usually off by 0.1 eV for each of its atoms, and seldom by over 0.3. Alloys and other metal-rich compounds of V are left out in r²SCAN+U, and one of them might lower the mixture."]}, "run_times": {"this_property": ["Our DFT code, r²SCAN+U single point with Bader charges (74 atoms, 48 k-points, spin-polarised): 13 min on 16 vCPUs (Intel Xeon)."]}}